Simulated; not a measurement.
{"film": "Mo", "face": "Mo(110)", "precursor": "Mo(CH2CHCHCH2)3", "co_reactants": ["H2"], "about": "A calculated cycle of thermal atomic layer deposition (ALD), in growth on one face of the film itself, so it says nothing of nucleation on another material. Its values are calculated, and use a measurement only where they say so. The precursor and the process may never have been tried, and volatility wasn't calculated. * marks an adsorbed species, (g) a gas and (s) a solid. Formulas show which atoms are joined, and no multiple bonds.", "caveat": "In rev-vdW-DF2's tests of this slab with Cl, CO and an adatom, a finer k-mesh than the energies' moved an energy of adsorption by up to 0.03 eV (1.5%), a wider cell (where the site was the same) by 0.02 eV (0.8%), and more held layers by 0.02 eV (0.9%), where the percentages are of those energies' mean size.", "series": ["Thermal ALD on Mo(110) with H2, in which the metal's precursor changes", "Thermal ALD on Mo(110) from Mo(CH2CHCHCH2)3, in which the co-reactant changes", "Thermal ALD from Mo(CH2CHCHCH2)3 and H2, in which the film or its face changes"], "conditions": "Mo(CH2CHCHCH2)3 at 10 Pa for 2 s, then H2 at 100 Pa for 10 s, each followed by 5 s in vacuum.", "method": {"slab": "The slab was cut from the crystal at rev-vdW-DF2's lattice (a = 3.149 Å), and is 6.7 Å thick, with its lowest 50% of atoms held.", "dft": "Plane-wave PAW DFT in our DFT code. Each adsorbed fragment and each step was calculated alone on a slab about 11 to 14 Å wide. Learned potentials proposed poses and paths, and rev-vdW-DF2 gave the structures and the adsorbates' harmonic vibrations. r²SCAN+rVV10, optB88-vdW and RPBE are single points on those. optB88-vdW is close kin to rev-vdW-DF2, so their agreement shows little. RPBE has no dispersion, and can leave a molecule unbound on those structures, which acts as a false barrier to its landing, so its kinetics means little for bulky precursors.", "network": "The steps were listed by rule: the loss of each ligand, the scissions of small fragments, chosen transfers of H and of ligands, and the ways to volatile products. A step outside that list may be faster. A metal complex or silane that any of our cycles doses is taken only in the pose in which it lands, even where a step makes it on the face. Some have a form that is lower by 0.2 to about 2 eV, so such a step can be far too slow. A larger ligand breaks down only by the one or two routes that a rough search with the learned potential PET-MAD found easiest, and takes H in one order. That choice matters: for one Ru precursor, adding other cycles' carbon fragments cut the growth 7 to 600 times, and the precursor's own deposition thousands of times.", "rates": "Harmonic transition-state theory, on the adsorbates' own modes less a saddle's lowest, with those under 50 cm⁻¹ raised to that, and ideal gases with their full entropy. There's no tunnelling, and equivalent paths count once. Diffusion and a molecule's landing in its adsorbed state are assumed to have no barrier. An atom joins or leaves a solid, with no barrier, as a bare adatom. On a flat face a lone one usually lies well above the solid, so the last ligand may leave more easily at a real step or island. A metal atom can also do so with one of the face's O, as at a kink, and in a further run with one halogen. Either can give etching, which may or may not be real. Where DFT's layers of a compound film's own elements, or of Al or Zn, gather into islands, atoms also pass straight between those and the solids, which can speed etching as well as growth, though a step's values are a lone adatom's. Other atoms first have to leave theirs.", "simulation": "Our own mean-field rate equations, with 15 sites a nm² and nothing fitted to measurements, ran from the clean face for up to 100 cycles. Residues can go on building up for thousands, so even a growth that isn't marked as still changing may later fall, or stop. By-products never return, one with a metal, Si or B but no C or H leaves no faster than its vapour pressure in that functional allows (where it isn't also a reactant, and the calculated solids and 100 Pa of O2 can make it up; RPBE's is often many powers of ten above the others', and can give false etching), and the face keeps its structure. In a cycle, residues stay on top and block the face, and a solid that their chemical potentials favour is only noted. The precursor was also run by itself, on the steps that all its cycles on this face share, and once more with its metal's carbides, nitrides, oxides and phosphides free to grow and one atomic layer of the film within reach. Any carbon of its own can also become graphite, with no barrier, in a third such run, and in no other. In those three its own O, and its N except on a nitride, are crowded as its other fragments are. No other solid has a surface of its own, so the model can miss the growth of an oxide that ends a real window. The cycles ended sooner only where they repeated exactly, or were very slow to integrate. Any others are marked as still changing if their deposit varied by over 5% plus 0.005 atoms a nm² in the last 30, unless they swing. A swing's mean can depend on the time steps. Bare foreign adatoms that are under 1e-20 a site name no solid, unless the face also holds islands of them, or bare carbon chains.", "crowding": "A fragment's binding weakens as in DFT's layers of it, or of one with the same two or more atoms other than H, and steeply beyond the densest, which a small cell can make too sharp for a large ligand. Any other, and NH3, is raised by the layer's spreading pressure times its van der Waals footprint, and if it's volatile by at most its binding. Any attraction in DFT's layers is left out, unless single atoms gather into islands. A gas with a calculated vapour pressure counts as volatile above 1e-4 Pa, a sharp switch that can itself start or stop the growth. Only this cycle's own layers lend their curves, so another cycle on this face may crowd the same fragment differently. A molecule that may lie on top of the layer takes almost no room, so one that evaporates slowly can pile up past a layer. A metal complex's saddle is raised as its reactants are, and any other by the mean of its two sides. There are no hydrogen bonds between unlike species, so NH3 and H2O are hindered too much. In 5678 of our rev-vdW-DF2 calculations of a fragment or a saddle in a layer of another, made after this rule was chosen, the mean rise was 0.52 eV, and 0.80 eV by this rule, whose mean error was 0.50 eV (77% of the rises' mean size). 40% of those layers were of O, CO, Cl or F, and 75% on pure metals. A full layer can jam, since a step's products need their whole size in it, which can give a false lack of growth. Growth can be very sensitive to those sizes: making one residue 7% smaller cut one cycle's a hundredfold, and giving fragments that differ only in H their own sizes, in place of one, moved some onsets by over 200 K, in several functionals alike. The model also assumes that H crowds only H, that bare metal atoms crowd only each other, that a co-reactant's own O, N, halogen, Si, B, Al or Zn species crowd only each other (but for O beside a halide or oxide precursor), and that all the rest crowd each other. In DFT's layers those groups do crowd each other. The assumption stands in for a real layer's defects and for reactions on top of it, so the groups' amounts can add up to more than a real face holds. One further run has a single group. Where a layer was calculated in two cells, and its lone fragment binds more strongly in the wider one than in the narrower, that gain is left out, as is any smaller repulsion."}, "checks_against_measurements": ["This model missed our pass mark against published processes (70% of each outcome right, and temperatures within 50 K, better than guessing their median and 75% in order). So did an earlier version, whose cases guided its changes. It ran at its own doses, on flat faces, and is fitted to no case, but wasn't built blind to any. Growth counted, self-limited or not, at any temperature that the paper tried, unless one foreign solid stayed favoured. The figures are rev-vdW-DF2's. Its new cases are too few for a pass. Of 6 processes that grew the metal, it grew it in 3, but all of those are just old cases with one more dose. In 6 that grew an oxide or a nitride, it grew no metal, but nothing else either. For 7 precursors, its temperatures of decomposition were a mean 219 K from the published ones (42% of the absolute temperature; +162 K with its sign), or 120 K (23%; +40 K) if their carbon can become graphite, against 85 K for guessing their median. Many of the published ones are only upper bounds, and one is disputed. On the old cases, which are no test of the changes, it grew the metal in 19 of the 24 that did (RPBE in 4, and rev-vdW-DF2 in 2 if every adsorbate crowds every other), and wrongly in 3 of the 11 that didn't. It was off by 78 K (16%; +58 K) in 18 lowest reported temperatures of growth, against 47 K for guessing, and by 267 K (50%; +255 K) in 8 of decomposition, or 126 K (24%; +37 K) with graphite, against 86 K. Temperatures outside 50 to 650 °C count as those ends, and without graphite 9 of the 15 precursors didn't decompose below 650 °C. Most of the processes that grew the metal burn the ligands of Ru, Rh or Ir, and none confirms the model's growth from a chloride, or of a silicide or an aluminide.", "Against the tabulated enthalpies of 26 whole reactions of 12 precursors (halides, carbonyls and RuO₄), for each molecule of precursor, the mean absolute error was 1.57 eV (47% of the mean size) in rev-vdW-DF2, 1.59 (47%) in r²SCAN+rVV10, 1.94 (57%) in optB88-vdW and 1.76 (52%) in RPBE. Every one was too far uphill in every method, so the methods' spread doesn't show this error. VASP repeated three of them in all but RPBE, and was a further 0.05 to 0.36 eV uphill (2% to 13% of the error). In rev-vdW-DF2, 93 differences between them of over 0.3 eV (5.1 on average) were 15% off, and 95% had the right sign. So rev-vdW-DF2 missed our pass mark (0.5 eV and 15%). For 3 that burn two precursors' ligands, the mean absolute error was 5.53 eV (8.9% of the mean size) in rev-vdW-DF2, 4.46 (7.1%) in r²SCAN+rVV10, 5.67 (9.1%) in optB88-vdW and 4.88 (7.8%) in RPBE. So rev-vdW-DF2 missed our pass mark (the same).", "Against 15 barriers of small molecules on Ru, Rh, Ir and NiAl, derived from measurements (three are those of functionals that match molecular beams, one of them RPBE), the mean absolute error was 0.41 eV (46% of the mean size) in rev-vdW-DF2, 0.50 (55%) in r²SCAN+rVV10, 0.35 (39%) in optB88-vdW and 0.16 (18%) in RPBE. On average rev-vdW-DF2 put the 7 from the gas 0.56 eV (77%) too low, the 5 splittings on the surface 0.29 eV (31%) too low and the 3 recombinations 0.28 eV (22%) too high. In rev-vdW-DF2, 29 differences between them of over 0.2 eV (0.87 on average) were 58% off, and 86% had the right sign. So rev-vdW-DF2 missed our pass mark (0.2 eV and 25%, with differences under 50% off and 85% right in sign). RPBE met it. Trends between faces are barely tested. No measured case had a halogen, a precursor or a large ligand, or was on Mo or a silicide.", "Against 9 binding energies of H, O and small molecules on Ru, Rh and Ir, derived from measurements, the mean absolute error was 0.33 eV (29% of the mean size) in rev-vdW-DF2, 0.49 (43%) in r²SCAN+rVV10, 0.33 (29%) in optB88-vdW and 0.29 (25%) in RPBE. In rev-vdW-DF2, all of them were too strong. RPBE's error is mostly that of NH₃ and two alkanes, which it binds too weakly or not at all. In rev-vdW-DF2, 7 differences between them of over 0.2 eV (0.61 on average) were 25% off, and 100% had the right sign. So rev-vdW-DF2 missed our pass mark (0.2 eV and 25%, with differences under 50% off and 85% right in sign). Trends between faces are barely tested. No measured case had a halogen, a precursor or a large ligand, or was on Mo or a compound."], "this_network": {"fragments": 32, "steps": {"with a saddle": 42, "with an estimated top": 2}, "layers": 7}, "how_steps_are_given": "Each functional's list is the reaction energy and the barrier (electronic, in eV), and log10 of the rate constant per second at 200, 300 and 400 °C. All are for the bare face, and count from reactants that lie apart, so crowding changes them. A rate is the constant times each reactant's coverage, and a landing's is for one site at its dose's pressure. The bonds and the prefactor are rev-vdW-DF2's, and the prefactor goes with the electronic barrier at 300 °C. The lists of fastest steps rank only scissions, chosen transfers and desorption, and not additions or most other reverse steps, which may be faster.", "cycle": {"simulation": "rev-vdW-DF2's at 400 °C", "outcome": "no growth of Mo, with solid C favoured", "route": "A closed route for one unit of film, which doesn't run at any useful rate. It's pieced together from the commonest steps in any of that simulation's cycles, with a preference for taking up a co-reactant and for ordinary by-products.", "net": {"reaction": "Mo(CH2CHCHCH2)3(g) + 3 H2(g) → Mo(s) + 6 C2H4(g)", "electronic energy, and free energy at 200, 300 and 400 °C with each gas at 1 bar, in eV": {"rev-vdW-DF2": [0.21, -1.81, -2.28, -2.73], "r²SCAN+rVV10": [0.22, -1.79, -2.26, -2.71], "optB88-vdW": [0.11, -1.9, -2.37, -2.83], "RPBE": [-1.33, -3.35, -3.82, -4.27]}, "agreement": "The functionals agree on the sign at 300 °C, where they differ by up to 1.56 eV, or 58% of its mean size.", "by_other_methods": {"about": "Enthalpy at 298 K, partly from measurement. The gases and the solid's free atoms are in each method, in Gaussians, with rev-vdW-DF2's vibrations. The atoms condense by their elements' measured enthalpies of sublimation (CRC Handbook, 2000), and a compound forms from its elements in rev-vdW-DF2. It has no spin–orbit coupling, whose lowering of a heavy atom would put deposition further downhill. No rate or simulation uses it. Against the tabulated enthalpies of 12 reductions of gaseous halides and oxides by H₂, the mean absolute error was 0.46 eV (20% of the mean size) in ωB97M-V, 0.55 (23%) in ωB97M(2) and 0.35 (15%) in CCSD(T). So ωB97M-V missed our pass mark (0.5 eV and 15%). On the 26 reactions by which the slabs' methods were checked, the mean absolute error was 0.72 eV (21% of the mean size) in ωB97M-V, 0.85 (25%) in ωB97M(2) and 0.32 (9.4%) in CCSD(T). On the 3 that burn ligands, the mean absolute error was 1.68 eV (2.7% of the mean size) in ωB97M-V, 1.68 (2.7%) in ωB97M(2) and 0.32 (2.1%) in CCSD(T) (on the 1 that gave a value). No scored case had Rh or Ir.", "enthalpy_at_25_°C_eV": {"CCSD(T)": -0.5, "ωB97M-V": -1.06, "ωB97M(2)": -0.09}}}, "doses": [{"dose": "Mo(CH2CHCHCH2)3", "sum": "Mo(CH2CHCHCH2)3(g) → Mo(s) + 9 H2(g) + 6 C2*", "steps": [{"step": "Mo(CH2CHCHCH2)3(g) → Mo(CH2CHCHCH2)3*", "rev-vdW-DF2": [-6.94, 0.0, 3.7, 3.7, 3.6], "r²SCAN+rVV10": [-7.72, 0.0, 3.7, 3.7, 3.6], "optB88-vdW": [-6.38, 0.0, 3.7, 3.7, 3.6], "RPBE": [-3.65, 0.0, 3.7, 3.7, 3.6]}, {"step": "Mo(CH2CHCHCH2)3* → Mo(CH2CHCHCH2)2(CH2CHCCH2)* + H*", "rev-vdW-DF2": [-0.38, 0.52, 9.1, 9.9, 10.4], "r²SCAN+rVV10": [-0.42, 0.56, 8.7, 9.5, 10.1], "optB88-vdW": [-0.37, 0.55, 8.8, 9.6, 10.2], "RPBE": [-0.36, 0.55, 8.7, 9.6, 10.2], "bonds_at_the_saddle": "C–H 1.65 Å", "log10_prefactor": 14.4}, {"step": "Mo(CH2CHCHCH2)2(CH2CHCCH2)* → Mo(CH2CHCHCH2)2* + CH2CHCCH2*", "rev-vdW-DF2": [-0.36, 0.3, 10.4, 10.9, 11.2], "r²SCAN+rVV10": [-0.39, 0.3, 10.4, 10.9, 11.2], "optB88-vdW": [-0.43, 0.33, 10.1, 10.6, 11.0], "RPBE": [-0.52, 0.31, 10.3, 10.8, 11.1], "bonds_at_the_saddle": "Mo–C 3.28 Å", "log10_prefactor": 13.5}, {"step": "Mo(CH2CHCHCH2)2* → Mo(CH2CHCHCH2)(CH2CHCCH2)* + H*", "rev-vdW-DF2": [-0.32, 0.59, 8.1, 9.0, 9.6], "r²SCAN+rVV10": [-0.41, 0.62, 7.7, 8.7, 9.4], "optB88-vdW": [-0.28, 0.63, 7.7, 8.6, 9.3], "RPBE": [-0.23, 0.64, 7.5, 8.5, 9.2], "bonds_at_the_saddle": "C–H 1.67 Å", "log10_prefactor": 14.1}, {"step": "Mo(CH2CHCHCH2)(CH2CHCCH2)* → Mo(CH2CHCHCH2)* + CH2CHCCH2*", "rev-vdW-DF2": [-0.36, 0.72, 5.9, 7.2, 8.2], "r²SCAN+rVV10": [-0.39, 0.86, 4.4, 6.0, 7.2], "optB88-vdW": [-0.34, 0.63, 6.8, 8.0, 8.9], "RPBE": [-0.48, 0.67, 6.5, 7.7, 8.6], "bonds_at_the_saddle": "Mo–C 2.54 Å", "log10_prefactor": 13.6}, {"step": "Mo(CH2CHCHCH2)* → Mo* + CH2CHCHCH2*", "rev-vdW-DF2": [0.05, 0.66, 5.9, 7.2, 8.2], "r²SCAN+rVV10": [0.04, 0.72, 5.4, 6.8, 7.8], "optB88-vdW": [0.04, 0.56, 7.0, 8.1, 8.9], "RPBE": [0.0, 0.56, 7.0, 8.2, 9.0], "bonds_at_the_saddle": "Mo–C 2.94 Å", "log10_prefactor": 13.1}, {"step": "CH2CHCHCH2* → CH2CHCCH2* + H*", "rev-vdW-DF2": [-0.56, 0.35, 10.6, 11.1, 11.4], "r²SCAN+rVV10": [-0.62, 0.37, 10.4, 10.9, 11.3], "optB88-vdW": [-0.55, 0.38, 10.3, 10.8, 11.2], "RPBE": [-0.54, 0.38, 10.3, 10.8, 11.2], "bonds_at_the_saddle": "C–H 1.64 Å", "log10_prefactor": 14.2}, {"step": "CH2CHCCH2* → CH2CHCCH* + H*", "times": "3", "rev-vdW-DF2": [-0.73, 0.28, 11.3, 11.6, 11.9], "r²SCAN+rVV10": [-0.81, 0.28, 11.3, 11.6, 11.9], "optB88-vdW": [-0.67, 0.34, 10.6, 11.1, 11.5], "RPBE": [-0.69, 0.31, 11.0, 11.4, 11.7], "bonds_at_the_saddle": "C–H 1.49 Å", "log10_prefactor": 14.1}, {"step": "CH2CHCCH* → CHCHCCH* + H*", "times": "3", "rev-vdW-DF2": [-0.33, 0.51, 9.1, 9.9, 10.4], "r²SCAN+rVV10": [-0.38, 0.54, 8.8, 9.6, 10.2], "optB88-vdW": [-0.33, 0.54, 8.7, 9.5, 10.1], "RPBE": [-0.28, 0.55, 8.7, 9.5, 10.1], "bonds_at_the_saddle": "C–H 1.61 Å", "log10_prefactor": 14.3}, {"step": "CHCHCCH* → C2H2* + CHC*", "times": "3", "rev-vdW-DF2": [-0.95, 0.41, 8.9, 9.6, 10.1], "r²SCAN+rVV10": [-1.09, 0.4, 9.0, 9.7, 10.2], "optB88-vdW": [-0.95, 0.46, 8.4, 9.2, 9.8], "RPBE": [-0.97, 0.46, 8.4, 9.2, 9.8], "bonds_at_the_saddle": "C–C 1.85 Å", "log10_prefactor": 13.2}, {"step": "C2H2* → CHC* + H*", "times": "3", "rev-vdW-DF2": [-0.03, 1.07, 3.5, 5.3, 6.5], "r²SCAN+rVV10": [-0.08, 1.12, 3.0, 4.8, 6.1], "optB88-vdW": [-0.01, 1.1, 3.2, 5.0, 6.3], "RPBE": [0.01, 1.12, 3.0, 4.9, 6.2], "bonds_at_the_saddle": "C–H 1.69 Å", "log10_prefactor": 14.7}, {"step": "CHC* → C2* + H*", "times": "6", "rev-vdW-DF2": [-0.15, 1.0, 3.8, 5.5, 6.6], "r²SCAN+rVV10": [-0.21, 1.02, 3.6, 5.3, 6.5], "optB88-vdW": [-0.14, 1.05, 3.3, 5.1, 6.3], "RPBE": [-0.1, 1.05, 3.3, 5.0, 6.3], "bonds_at_the_saddle": "C–H 1.39 Å", "log10_prefactor": 14.3}, {"step": "2 H* → H2*, with no saddle by assumption", "times": "9", "note": "Many starts of H2* fell apart as they relaxed on the learned potential PET-MAD, so the simulation lets it split and rejoin with no saddle, beside any path that has one. DFT didn't test that.", "reaction_energy_eV": {"rev-vdW-DF2": 1.01, "r²SCAN+rVV10": 1.13, "optB88-vdW": 0.99, "RPBE": 0.95}}, {"step": "H2* → H2(g)", "times": "9", "rev-vdW-DF2": [0.4, 0.4, 10.5, 11.1, 11.6], "r²SCAN+rVV10": [0.49, 0.49, 9.5, 10.3, 10.9], "optB88-vdW": [0.35, 0.35, 11.0, 11.6, 11.9], "RPBE": [0.21, 0.21, 12.6, 12.8, 13.0], "log10_prefactor": 14.7}, {"step": "Mo* → Mo(s)", "reaction_energy_eV": {"rev-vdW-DF2": -1.12, "r²SCAN+rVV10": -1.18, "optB88-vdW": -1.03, "RPBE": -0.99}}]}, {"dose": "H2", "sum": "12 H2(g) + 6 C2* → 6 C2H4(g)", "steps": [{"step": "H2(g) → H2*", "times": "12", "rev-vdW-DF2": [-0.4, 0.0, 5.8, 5.7, 5.7], "r²SCAN+rVV10": [-0.49, 0.0, 5.8, 5.7, 5.7], "optB88-vdW": [-0.35, 0.0, 5.8, 5.7, 5.7], "RPBE": [-0.21, 0.0, 5.8, 5.7, 5.7]}, {"step": "H2* → 2 H*, with no saddle by assumption", "times": "12", "note": "Many starts of H2* fell apart as they relaxed on the learned potential PET-MAD, so the simulation lets it split and rejoin with no saddle, beside any path that has one. DFT didn't test that.", "reaction_energy_eV": {"rev-vdW-DF2": -1.01, "r²SCAN+rVV10": -1.13, "optB88-vdW": -0.99, "RPBE": -0.95}}, {"step": "C2* + H* → CHC*", "times": "6", "rev-vdW-DF2": [0.15, 1.15, 1.3, 3.4, 4.9], "r²SCAN+rVV10": [0.21, 1.24, 0.4, 2.6, 4.2], "optB88-vdW": [0.14, 1.19, 0.9, 3.0, 4.6], "RPBE": [0.1, 1.15, 1.3, 3.4, 4.9], "bonds_at_the_saddle": "C–H 1.39 Å", "log10_prefactor": 13.5}, {"step": "CHC* + H* → C2H2*", "times": "6", "rev-vdW-DF2": [0.03, 1.1, 2.0, 4.1, 5.5], "r²SCAN+rVV10": [0.08, 1.2, 1.0, 3.2, 4.8], "optB88-vdW": [0.01, 1.11, 1.9, 4.0, 5.4], "RPBE": [-0.01, 1.1, 2.0, 4.1, 5.5], "bonds_at_the_saddle": "C–H 1.69 Å", "log10_prefactor": 13.8}, {"step": "C2H2* + H* → CH2CH*", "times": "6", "rev-vdW-DF2": [1.13, 1.17, -0.2, 2.1, 3.7], "r²SCAN+rVV10": [1.24, 1.27, -1.2, 1.3, 3.0], "optB88-vdW": [1.1, 1.16, -0.1, 2.2, 3.8], "RPBE": [1.1, 1.15, 0.1, 2.3, 3.9], "bonds_at_the_saddle": "C–H 1.18 Å", "log10_prefactor": 12.4}, {"step": "CH2CH* + H* → C2H4*", "times": "6", "rev-vdW-DF2": [0.47, 0.91, 3.4, 5.1, 6.3], "r²SCAN+rVV10": [0.52, 0.99, 2.6, 4.4, 5.8], "optB88-vdW": [0.44, 0.92, 3.3, 5.1, 6.3], "RPBE": [0.41, 0.89, 3.6, 5.3, 6.5], "bonds_at_the_saddle": "C–H 1.61 Å", "log10_prefactor": 13.1}, {"step": "C2H4* → C2H4(g)", "times": "6", "rev-vdW-DF2": [1.79, 1.79, -2.3, 1.1, 3.4], "r²SCAN+rVV10": [2.04, 2.04, -4.9, -1.0, 1.6], "optB88-vdW": [1.66, 1.66, -0.9, 2.2, 4.4], "RPBE": [0.95, 0.95, 6.7, 8.5, 9.7], "log10_prefactor": 16.9}]}]}, "competing_reactions": {"fastest_steps_of_each_reactant_and_ligand": {"Mo(CH2CHCHCH2)3*": [{"step": "Mo(CH2CHCHCH2)3* → Mo(CH2CHCHCH2)2(CH2CHCCH2)* + H*", "values": "as above"}, {"step": "Mo(CH2CHCHCH2)3* → Mo(CH2CHCHCH2)2* + CH2CHCHCH2*", "rev-vdW-DF2": [-0.17, 0.88, 4.5, 6.1, 7.3], "r²SCAN+rVV10": [-0.2, 0.94, 3.8, 5.6, 6.8], "optB88-vdW": [-0.26, 0.84, 4.9, 6.5, 7.6], "RPBE": [-0.35, 0.78, 5.6, 7.0, 8.0], "bonds_at_the_saddle": "Mo–C 3.18 Å", "log10_prefactor": 13.9}, {"step": "Mo(CH2CHCHCH2)3* → Mo(CH2CHCHCH2)3(g)", "rev-vdW-DF2": [6.94, 6.94, -58.4, -44.8, -35.3], "r²SCAN+rVV10": [7.72, 7.72, -66.8, -51.7, -41.1], "optB88-vdW": [6.38, 6.38, -52.4, -39.8, -31.0], "RPBE": [3.65, 3.65, -23.3, -15.8, -10.6], "log10_prefactor": 16.2}], "H2*": [{"step": "H2* → 2 H*", "rev-vdW-DF2": [-1.01, 0.07, 12.9, 12.9, 13.0], "r²SCAN+rVV10": [-1.13, 0.05, 13.0, 13.1, 13.1], "optB88-vdW": [-0.99, 0.09, 12.7, 12.8, 12.8], "RPBE": [-0.95, 0.07, 12.9, 12.9, 12.9], "bonds_at_the_saddle": "H–H 1.02 Å", "log10_prefactor": 13.5}, {"step": "H2* → H2(g)", "values": "as above"}], "CH2CHCHCH2*": [{"step": "CH2CHCHCH2* → CH2CHCCH2* + H*", "values": "as above"}, {"step": "CH2CHCHCH2* → CH2CHCHCH2(g)", "rev-vdW-DF2": [2.9, 2.9, -13.1, -7.6, -3.7], "r²SCAN+rVV10": [3.27, 3.27, -17.0, -10.8, -6.5], "optB88-vdW": [2.67, 2.67, -10.7, -5.6, -2.0], "RPBE": [1.49, 1.49, 1.9, 4.8, 6.8], "log10_prefactor": 17.9}]}, "the_precursor_alone": {"about": "One dose and purge of the precursor on the clean face at 400 °C, in rev-vdW-DF2's simulation.", "gases_given_off_less_taken_up_per_nm2": {"H2(g)": 11, "Mo(CH2CHCHCH2)3(g)": -1.2, "CH2CHCHCH2(g)": 0.034}, "left_on_each_nm2": {"C2*": 6.7, "C*": 0.86}, "one_of_its_routes": "Mo(CH2CHCHCH2)3(g) → Mo(s) + 9 H2(g) + 6 C2*", "steps": [{"step": "Mo(CH2CHCHCH2)3(g) → Mo(CH2CHCHCH2)3*", "values": "as above"}, {"step": "Mo(CH2CHCHCH2)3* → Mo(CH2CHCHCH2)2(CH2CHCCH2)* + H*", "values": "as above"}, {"step": "Mo(CH2CHCHCH2)2(CH2CHCCH2)* → Mo(CH2CHCHCH2)2* + CH2CHCCH2*", "values": "as above"}, {"step": "Mo(CH2CHCHCH2)2* → Mo(CH2CHCHCH2)(CH2CHCCH2)* + H*", "values": "as above"}, {"step": "Mo(CH2CHCHCH2)(CH2CHCCH2)* → Mo(CH2CHCHCH2)* + CH2CHCCH2*", "values": "as above"}, {"step": "Mo(CH2CHCHCH2)* → Mo* + CH2CHCHCH2*", "values": "as above"}, {"step": "CH2CHCHCH2* → CH2CHCCH2* + H*", "values": "as above"}, {"step": "CH2CHCCH2* → CH2CHCCH* + H*", "times": "3", "values": "as above"}, {"step": "CH2CHCCH* → CHCHCCH* + H*", "times": "3", "values": "as above"}, {"step": "CHCHCCH* → C2H2* + CHC*", "times": "3", "values": "as above"}, {"step": "C2H2* → CHC* + H*", "times": "3", "values": "as above"}, {"step": "CHC* → C2* + H*", "times": "6", "values": "as above"}, {"step": "2 H* → H2*, with no saddle by assumption", "times": "9", "values": "as above"}, {"step": "H2* → H2(g)", "times": "9", "values": "as above"}, {"step": "Mo* → Mo(s)", "values": "as above"}]}, "by_thermodynamics": {"about": "Each reactant's most favourable overall reaction by itself or with the film, whatever its rate, among the calculated solids and this network's gases, by rev-vdW-DF2's free energy at 300 °C.", "Mo(CH2CHCHCH2)3": {"reaction": "23 Mo(s) + Mo(CH2CHCHCH2)3(g) → 12 Mo2C(s) + 9 H2(g)", "electronic energy, and free energy at 200, 300 and 400 °C with each gas at 1 bar, in eV": {"rev-vdW-DF2": [-8.27, -14.92, -15.85, -16.83], "r²SCAN+rVV10": [-6.87, -13.52, -14.46, -15.43], "optB88-vdW": [-7.61, -14.26, -15.19, -16.16], "RPBE": [-5.24, -11.89, -12.82, -13.8]}, "agreement": "The functionals agree on the sign at 300 °C, where they differ by up to 3.03 eV, or 21% of its mean size."}, "H2": "none"}, "decomposition_in_the_gas": {"method": "Single points in Gaussian bases in our DFT code, on PBE0-D3(BJ) structures, for the single steps that a search with the learned potential OrbMol-v2 found likeliest. Saddles have transition-state theory's rates, and bonds that break without one a ceiling, from rejoining at every collision. The rates are for 10 Pa of the vapour in 100 Pa of N2, and are forward ones alone, so less is lost where the products rejoin. Surfaces, chains and routes of several steps aren't counted, and can be far faster. Against 5 measured rates of silanes' and aluminium alkyls' eliminations at high pressure, the rates were off by a mean factor of 18.1 in ωB97M-V, 19.8 in PBE0-D3(BJ) and 86.0 in r²SCAN-D4. As free-energy barriers, in ωB97M-V, 8 differences between them of over 0.2 eV (0.68 on average) were 29% off, and 100% had the right sign. So ωB97M-V missed our pass mark (tenfold, with differences under 50% off and 85% right in sign). No transition metal's rate was checked, nor the slowing at low pressure. These rates aren't in the simulation.", "Mo(CH2CHCHCH2)3": {"fastest_at_400_°C": "Mo(CH2CHCHCH2)3 → Mo(CH2CHCHCH2)2 + CH2CHCHCH2", "doubts": ["Some of these results are doubtful; see the notes after them."], "log10 of a ceiling on the calculated channels' forward rate per second at 200, 300 and 400 °C": {"ωB97M-V": [4.3, 6.0, 6.5], "PBE0-D3(BJ)": [4.0, 5.9, 6.5], "r²SCAN-D4": [4.0, 5.9, 6.5], "ωB97M(2)": [-1.0, 2.9, 5.4], "CCSD(T)": [1.0, 4.5, 6.1]}, "notes_on_the_results": {"doubts": ["The fastest channel, Mo(CH2CHCHCH2)3 → Mo(CH2CHCHCH2)2 + CH2CHCHCH2, needs a change of spin, so its real rate may be lower by many powers of ten.", "ωB97M-V's energy of Mo(CH2CHCHCH2)3 → Mo(CH2CHCHCH2)2 + CH2CHCHCH2 is 32 kJ/mol below CCSD(T)'s 198 (both electronic), so the main value is unsure.", "The energy of Mo(CH2CHCHCH2)3 → Mo(CH2CHCHCH2)2 + CH2CHCHCH2 by ωB97M(2) lies 47 kJ/mol outside the other functionals' 165 to 169 (all electronic). Either side may be wrong."]}}, "H2": {"fastest_at_400_°C": "H2 → 2 H", "log10 of a ceiling on the calculated channels' forward rate per second at 200, 300 and 400 °C": {"ωB97M-V": [-39.8, -31.6, -25.8], "PBE0-D3(BJ)": [-38.0, -30.1, -24.5], "r²SCAN-D4": [-39.4, -31.3, -25.6], "ωB97M(2)": [-39.8, -31.6, -25.8], "CCSD(T)": [-40.2, -31.9, -26.1]}}}}, "simulated_growth": {"about": "Simulated every 25 °C. Growth is the metal's atoms a nm² in the last cycle, and counts from 0.15. It's unlimited, as in chemical vapour deposition, if it's over 30 or if a dose of the precursor by itself still deposits over a quarter as much after 200 to 1,900 s of it, on the shared steps, which lack any traps or routes that this cycle's add. That deposit may then still be changing, by tenfold or more. What one reactant deposits otherwise is named at about that share, and etching is a net loss of the metal. Such rates assume an endless supply of gas. Self-limited growth needn't be saturated, since the cycle may clear the residues that stop a reactant by itself. A window is where growth is self-limited, the metal's share of the deposit is within 9 at.% of the film's, the precursor doesn't go on depositing with its residues, and no foreign solid is named. One is named only if it's favoured at the end of every dose (in unlimited growth, of the precursor's), among the elements and the incomplete set of compounds, nearly all binary, that were calculated. The face also has to hold over one atom a nm² of each of its foreign elements, even if only in whole ligands, so a solid may be favoured within a window too. Of several, the one that gains most for each of its atoms is named, though another may be more stable. Wherever growth passed those tests as self-limited, up to five cycles were also run with the precursor's dose 100 times as long, and likewise with that of any co-reactant with Al or Zn. The precursor's part of a deposit is its metal, and that co-reactant's is all the rest. Unless that part was then under 4.5 atoms a nm², or under 7.5 times the usual growth, whole runs followed with the dose 10 and 100 times as long, and one that swings gives its mean. A rise from one length to the next is steep if each usual dose's length adds over 0.15 atoms a nm², and over a quarter of the usual growth. Growth doesn't count as self-limited where that part passes 45 atoms a nm² (80 for the precursor on a metal, with a co-reactant of Si or B, or with one of Al or Zn where the precursor alone deposits under 0.15) with or after a steep rise, even if it then levels off. Where the hundredfold dose gave under 45, but over 13.5 and over 22.5 times the usual growth, a dose 1,000 times as long was run too, which counts only if its own rise is steep. All those runs start from the clean face, which a longer dose can poison sooner, so a rise can be missed. The amounts are given up to 400 °C, and not for the further runs. All four functionals put every checked deposition from a halide, a carbonyl or RuO4 too far uphill, by about half of its enthalpy's mean size, so a lack of growth, or etching, may be false even where they agree.", "doubt": "As the precursor lands, a ligand already lets go of much of its hold on the metal, so its binding includes that, and its first barriers aren't those of the whole molecule. Whether a search finds such a form is partly chance, and can make similar precursors' binding differ by over 2 eV. The precursor's carbon has no sink in the model's main runs, so any that stays shuts the face, and limits the growth by assumption. A lack of deposition by the precursor alone, or a window's upper end, is therefore no sign that it's stable. In the other limit, if its carbon can also become graphite with no barrier, which may be too easy, the precursor alone first goes on depositing at 125 °C in rev-vdW-DF2. Only bare C atoms and chains become graphite, so any other fragments can jam the face, and delay that by over 100 K.", "rev-vdW-DF2": {"outcomes": {"50 to 275 °C": "no growth of Mo, with solid MoC favoured", "300 to 475 °C": "no growth of Mo, with solid C favoured", "500 to 650 °C": "no growth of Mo, with solid MoC favoured"}, "°C": [100, 150, 200, 250, 300, 350, 400], "Mo in a cycle": [0, 0, 0, 0, 0.012, 0.017, 0.019], "Mo from the precursor alone, with no sink for its carbon": [0.028, 0, 0, 0, 0, 0, 0], "Mo from the precursor alone, if its residues can form solids, and its carbon graphite, with no barrier": [0.13, 3.5, 5.6, 1800, 140000, 130000, 130000], "C left in broken ligands by its first dose": [9.1, 14, 14, 14, 14, 14, 14], "at_400_°C_where_the_cycles_give_no_growth": {"left_on_each_nm2": {"C2*": 6.6, "C*": 0.91}, "most_limiting_step": "CH2CH* + H* → C2H4*, in the dose and purge of H2. Its barrier on the bare face is 0.91 eV. Made ten times faster both ways, it raises the growth a few cycles later from 0.019 to 0.081, the most of 15 tried that pile up no residue. Over the last 20 of 200 more cycles the mean growth is 0.081 with that haste, and 0.019 without."}}, "r²SCAN+rVV10": {"outcomes": {"50 to 650 °C": "no growth of Mo, with solid MoC favoured"}, "°C": [100, 150, 200, 250, 300, 350, 400], "Mo in a cycle": [0, 0, 0, 0, 0.0097, 0.023, 0.032], "Mo from the precursor alone, with no sink for its carbon": [0, 0, 0, 0, 0, 0, 0], "Mo from the precursor alone, if its residues can form solids, and its carbon graphite, with no barrier": [0, 3.4, 3.5, 8.1, 1800, 130000, 130000], "C left in broken ligands by its first dose": [8.7, 11, 14, 14, 14, 14, 14], "at_400_°C_where_the_cycles_give_no_growth": {"left_on_each_nm2": {"C2*": 6.6, "C*": 0.71}, "most_limiting_step": "CH2CH* + H* → C2H4*, in the dose and purge of H2. Its barrier on the bare face is 0.99 eV. Made ten times faster both ways, it raises the growth a few cycles later from 0.032 to 0.11, the most of 17 tried that pile up no residue. Over the last 20 of 200 more cycles the mean growth is 0.11 with that haste, and 0.032 without."}}, "optB88-vdW": {"outcomes": {"50 to 150 °C": "no growth of Mo, with solid MoC favoured", "175 to 575 °C": "no growth of Mo, with solid C favoured", "600 °C": "self-limited growth, with solid C favoured", "625 to 650 °C": "self-limited growth, with solid MoC favoured"}, "°C": [100, 150, 200, 250, 300, 350, 400], "Mo in a cycle": [0, 0, 0, 0, 0.0072, 0.011, 0.025], "Mo from the precursor alone, with no sink for its carbon": [0, 0, 0, 0, 0, 0, 0], "Mo from the precursor alone, if its residues can form solids, and its carbon graphite, with no barrier": [2.7, 3.7, 780, 15000, 120000, 130000, 130000], "C left in broken ligands by its first dose": [14, 14, 14, 14, 14, 14, 14], "at_400_°C_where_the_cycles_give_no_growth": {"left_on_each_nm2": {"C2*": 6.5, "C*": 1.1}, "most_limiting_step": "CH2CH* + H* → C2H4*, in the dose and purge of H2. Its barrier on the bare face is 0.92 eV. Made ten times faster both ways, it raises the growth a few cycles later from 0.025 to 0.056, the most of 17 tried that pile up no residue. Over the last 20 of 200 more cycles the mean growth is 0.056 with that haste, and 0.025 without."}}, "RPBE": {"outcomes": {"50 to 75 °C": "no growth of Mo, with solid Mo2C favoured", "100 to 450 °C": "no growth of Mo, with solid C favoured", "475 to 650 °C": "self-limited growth, with solid Mo2C favoured"}, "°C": [100, 150, 200, 250, 300, 350, 400], "Mo in a cycle": [0, 0, 0, 0, 0, 0.02, 0.065], "Mo from the precursor alone, with no sink for its carbon": [0, 0, 0, 0, 0, 0, 0], "Mo from the precursor alone, if its residues can form solids, and its carbon graphite, with no barrier": [4.9, 120, 2100, 20000, 110000, 130000, 130000], "C left in broken ligands by its first dose": [12, 12, 12, 12, 12, 12, 12], "at_400_°C_where_the_cycles_give_no_growth": {"left_on_each_nm2": {"C2*": 5.4, "C*": 0.99}, "most_limiting_step": "C2H2* → C2H2(g), in the dose and purge of H2. Its barrier on the bare face is 3.41 eV. Made ten times faster both ways, it raises the growth a few cycles later from 0.065 to 0.17, the most of 17 tried that pile up no residue. Over the last 20 of 200 more cycles the mean growth is 0.17 with that haste, and 0.065 without."}}, "rev-vdW-DF2, if every adsorbate crowds every other": {"50 to 250 °C": "no growth of Mo, with solid MoC favoured", "275 to 500 °C": "no growth of Mo, with solid C favoured", "525 to 650 °C": "no growth of Mo, with solid MoC favoured"}}, "one_simulated_cycle": {"about": "Cycle 3 of rev-vdW-DF2's simulation at 400 °C, on each nm². Only the largest amounts are given.", "doses": [{"dose": "Mo(CH2CHCHCH2)3", "gases_given_off_less_taken_up": {"H2(g)": 0.14, "Mo(CH2CHCHCH2)3(g)": -0.019, "CH2CHCHCH2(g)": 0.013}, "left_after_its_purge": {"C2*": 6.7, "C*": 0.86}}, {"dose": "H2", "gases_given_off_less_taken_up": {"H2(g)": -0.17, "C2H4(g)": 0.082, "C2H2(g)": 0.0075}, "left_after_its_purge": {"C2*": 6.6, "C*": 0.91}}]}, "simulated_window_up_to_400_°C": {"rev-vdW-DF2": "none", "r²SCAN+rVV10": "none", "optB88-vdW": "none", "RPBE": "none", "agreement": "No functional has one.", "rev-vdW-DF2, if every adsorbate crowds every other": "none"}}